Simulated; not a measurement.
{"title": "Electromigration barriers: the Al vacancy on CuAl(100)", "crystal": {"formula": "CuAl", "structure": "space group C2/m", "space group": "C2/m (12)", "r²SCAN conventional cell's edges in Å, and its angles": [11.975, 4.066, 6.854, 90.0, 124.883, 90.0]}, "face": "An ideal cut, bare and relaxed, with no search for a reconstruction or segregation. It has Al and Cu outermost. Of this plane's 6 ideal cuts it's the lowest in r²SCAN, at the exact composition. Those cuts are all between whole layers. A face with only part of its top layer wasn't among them, and can be lower.", "method": "Plane-wave PAW DFT, in a periodic slab of 76 atoms, 8.2 Å thick, with its lowest layers held, about 15 Å of vacuum and a dipole correction, at the perfect crystal's lattice at 0 K, with no spin–orbit coupling or zero-point energy. The learned potential PET-MAD proposed the starting structures, and gives none of the values. Structures and vibrations are r²SCAN's, without spin, with 0.25 eV of Gaussian smearing and k-points about 0.23 Å⁻¹ apart. Energies are single points on an interpolated mesh that is twice as fine, extrapolated from 0.15 eV of smearing to none, each with a search for lower electronic and magnetic states at 0.30 Å⁻¹. PBEsol and RPBE take those structures, scaled to their own volumes of the crystal. The smooth cutoff's middle is 450 eV in r²SCAN and 360 eV in the others. The vibrations of form 2, form 3, form 4, the saddle of hop 2 and the saddle of hop 3 were run separately, in 34 minutes on an H100, and aren't among its listed runs.", "lab_check": "This method missed its lab check. The main method differed from 11 measured barriers of a metal's own adatom, on faces of Al, Cu, Ir, Rh and W, by 22% on average (9 too high), and gave no value for 1 more. Our limit for passing is 20%. Vacancies, formation energies and compounds' faces are unchecked.", "our_tests": "In r²SCAN, on pure metals, larger slabs moved 47 defects' easiest barriers on average by 5% of their mean size (0.29 eV at most, and 8 by over 10%), their formation energies by 10% (0.22 eV, and 22), and 39 activation energies by 4% (0.28 eV, and 7). Denser k-points moved barriers and activation energies by under 1% on average, and δD's prefactor by up to twofold. Compounds' faces weren't tested so. A search can miss a lower form or route. ", "about": "As this defect travels it carries 1 Al atom the other way. A migration barrier is the highest saddle of the lowest route found on which the defect advances without end, over the lowest form that has the same atoms, which needn't lie on that route. How much it carries depends on its number too, so the activation energy adds its formation energy, with atoms taken from or given to the bulk. That is an effective energy at 300 °C, with the chemical potentials that the bulk's single defects set at the exact composition. δD is its number per area in equilibrium, with its vibrations' entropy, times its diffusion coefficient and an atom's volume, on a terrace with no steps or thermal expansion. Neither δD nor the activation energy is given where it forms for under 0.15 eV in this slab, since a face with so cheap a defect wouldn't stay as it was cut. Rates are from classical harmonic transition-state theory, with the forms in equilibrium with each other, and are poor for barriers under about 0.15 eV. All methods use r²SCAN's vibrations of all the free atoms, in which any mode under 0.7 THz counts as that, but for a saddle's unstable one. Diffusion is that of a walk on the listed hops. A hop with no prefactor of its own takes that of r²SCAN's limiting one, and a form with no vibrations of its own takes the entropy of r²SCAN's lowest. The walk's count of parallel paths can be threefold off. The temperatures stand for a working chip, an accelerated test and the hottest step in making its wiring, at zero pressure. The current's force isn't calculated here. Lengths are in Å, volumes in Å³, charges in e and moments in μB. Bader charges are rough, and are left out where the program found their basins unstable. In r²SCAN the Al vacancy on (100) rests at 0 K as Al vacancy, Cu vacancy and Cu adatom, which is 0.31 eV lower, and its barrier counts from there.", "search": {"about": "The potential tried hops of near atoms of either element into an empty site, and of two in a chain where one alone fell back. The defect had to stay within about 5 Å across, with at most three further misplaced atoms or empty sites, and no deeper than 1.6 Å. It sought no saddle over 7 eV. r²SCAN screened the likely hops by single points, and refined the lowest routes by climbing-image elastic bands.", "on the potential": {"forms": 21, "elastic bands": 88}, "in r²SCAN": {"single points": 30, "relaxations": 9, "elastic bands": 6}}, "supercell": [[8.1312, -6.8543, 0.0], [8.1312, 6.8543, 0.0], [0.0, 0.0, 24.0]], "top layers of the clean face, in r²SCAN": {"Al": {"mean Bader charge": 1.27}, "Cu": {"mean Bader charge": -1.44}}, "forms, with energies over each method's lowest": [{"form": 1, "energy, eV": {"r²SCAN": 0.0, "PBEsol": 0.0, "RPBE": 0.0}, "in r²SCAN": {"parts": [{"part": "Al vacancy", "site's depth under the top": 0.0, "neighbours": {"Cu": "1 at 1.38, 1 at 2.38, 1 at 2.39, 1 at 2.40", "Al": "1 at 2.69, 1 at 2.85"}, "neighbours in the perfect cell": {"Cu": "2 at 2.41, 2 at 2.45", "Al": "1 at 2.69, 1 at 2.77"}}, {"part": "Cu vacancy", "site's depth under the top": 0.0, "neighbours": {"Al": "1 at 2.15, 1 at 2.31, 1 at 2.32, 1 at 2.43", "Cu": "1 at 2.54, 1 at 2.64, 1 at 2.84"}, "neighbours in the perfect cell": {"Al": "1 at 2.44, 4 at 2.45", "Cu": "1 at 2.51, 1 at 2.71"}}, {"part": "Cu adatom", "height over the top": -1.34, "straight beneath": "Al, 2.8 down", "neighbours": {"Al": "2 at 2.44, 1 at 2.47, 1 at 2.50, 1 at 2.79", "Cu": "1 at 2.45, 1 at 2.50, 1 at 2.53, 1 at 2.71"}}], "the parts' distances from each other": [2.45, 1.38, 2.64], "structure": {"elements, in order": "Al12Cu16Al23Cu24", "positions": [[10.164, -1.3276, 7.5025], [8.1312, -4.2325, 7.8293], [8.1312, -6.8514, 9.0332], [14.2296, -1.3276, 7.5025], [4.0656, 2.6218, 7.8293], [4.0656, 0.0029, 9.0332], [2.0328, -1.3276, 7.5025], [8.1312, 2.6218, 7.8293], [8.1312, 0.0029, 9.0332], [6.0984, -1.3276, 7.5025], [12.1968, 2.6218, 7.8293], [12.1968, 0.0029, 9.0332], [10.164, -3.5441, 6.5], [8.1312, -6.7288, 6.6546], [2.0328, 1.1224, 7.9648], [10.164, -3.4243, 9.0332], [6.0984, 3.3102, 6.5], [4.0656, 0.1255, 6.6546], [6.0984, 1.1224, 7.9648], [6.0984, 3.43, 9.0332], [10.164, 3.3102, 6.5], [8.1312, 0.1255, 6.6546], [10.164, 1.1224, 7.9648], [10.164, 3.43, 9.0332], [6.0984, -3.5441, 6.5], [12.1968, 0.1255, 6.6546], [14.2296, 1.1224, 7.9648], [6.0984, -3.4243, 9.0332], [8.1351, -2.6331, 10.2672], [1.987, 1.3667, 10.5879], [7.9868, -4.6583, 12.5928], [10.167, -0.8137, 12.726], [9.9952, -3.1305, 14.2575], [12.1843, -2.5987, 10.2706], [6.1035, 1.348, 10.5269], [4.1629, 2.1835, 12.2683], [14.243, -0.8387, 12.7083], [6.054, 3.7441, 14.2127], [6.0333, 1.1279, 14.7367], [8.1347, 4.2753, 10.2638], [10.1706, 1.3425, 10.5412], [8.1375, 2.1554, 12.3027], [2.0272, -0.9182, 12.6658], [10.1762, 3.746, 14.2107], [10.1848, 1.127, 14.7015], [4.0664, -2.5903, 10.2649], [14.2814, 1.3678, 10.5521], [12.2041, 2.1628, 12.3003], [6.0688, -0.7879, 12.714], [6.1721, -3.0723, 14.19], [14.3162, 1.1803, 14.5993], [10.1547, -1.1155, 10.0848], [8.1284, -0.123, 11.3998], [10.1507, -3.2787, 11.6879], [8.1125, -2.2097, 12.9322], [10.179, -5.4041, 13.3746], [8.1633, -6.7986, 13.8446], [14.2184, -1.1013, 10.075], [12.2053, -0.1377, 11.4002], [6.113, 3.594, 11.6221], [12.1734, -2.2802, 13.0285], [4.0322, 0.1068, 13.8605], [3.9481, 2.5005, 14.6672], [2.0335, -1.0944, 10.0604], [8.1286, 6.7456, 11.394], [10.1619, 3.5694, 11.617], [8.1172, 4.5245, 13.0291], [8.1107, 0.1103, 13.8989], [8.111, 2.4644, 14.7157], [6.1123, -1.1158, 10.0765], [4.0557, -0.1374, 11.3888], [6.0921, -3.263, 11.6403], [4.0784, -2.2994, 13.0098], [12.2219, 0.1217, 13.8689], [12.2605, 2.4942, 14.7209]]}}}, {"form": 2, "energy, eV": {"r²SCAN": 0.03, "PBEsol": 0.04, "RPBE": 0.02}, "in r²SCAN": {"parts": [{"part": "Cu vacancy", "site's depth under the top": 0.0}, {"part": "Cu on Al's site", "site's depth under the top": 0.6}], "the parts' distances from each other, from an antisite's lattice site": [2.46], "its vibrations' entropy over form 1's, in k": -0.2, "its share of these defects at 300 °C": 0.15}}, {"form": 3, "energy, eV": {"r²SCAN": 0.04, "PBEsol": 0.02, "RPBE": 0.0}, "in r²SCAN": {"parts": [{"part": "Cu vacancy", "site's depth under the top": 0.0}, {"part": "Cu on Al's site", "site's depth under the top": 0.0}], "the parts' distances from each other, from an antisite's lattice site": [2.45], "its vibrations' entropy over form 1's, in k": 0.5, "its share of these defects at 300 °C": 0.31}}, {"form": 4, "energy, eV": {"r²SCAN": 0.11, "PBEsol": 0.07, "RPBE": 0.02}, "in r²SCAN": {"parts": [{"part": "Cu vacancy", "site's depth under the top": 0.0}, {"part": "Al on Cu's site", "site's depth under the top": 0.8}, {"part": "Cu on Al's site", "site's depth under the top": 0.0}, {"part": "Cu on Al's site", "site's depth under the top": 0.0}], "the parts' distances from each other, from an antisite's lattice site": [2.51, 2.45, 2.45, 2.41, 2.41, 4.07], "other atoms far off any site, with that distance": [["Cu", 0.64], ["Cu", 0.63]], "its vibrations' entropy over form 1's, in k": 1.9, "its share of these defects at 300 °C": 0.15}}, {"form": 5, "energy, eV": {"r²SCAN": 0.31, "PBEsol": 0.38, "RPBE": 0.2}, "in r²SCAN": {"parts": [{"part": "Al vacancy", "site's depth under the top": 0.0}]}}, {"form": 6, "energy, eV": {"r²SCAN": 0.34, "PBEsol": 0.37, "RPBE": 0.16}, "in r²SCAN": {"parts": [{"part": "Al vacancy", "site's depth under the top": 0.6}], "other atoms far off any site, with that distance": [["Al", 1.05]]}}, {"form": 7, "energy, eV": {"r²SCAN": 0.4, "PBEsol": 0.39, "RPBE": 0.24}, "in r²SCAN": {"parts": [{"part": "Cu vacancy", "site's depth under the top": 0.8}, {"part": "Cu on Al's site", "site's depth under the top": 0.0}], "the parts' distances from each other, from an antisite's lattice site": [2.41], "other atoms far off any site, with that distance": [["Cu", 1.11]]}}, {"form": 8, "energy, eV": {"r²SCAN": 0.48, "PBEsol": 0.53, "RPBE": 0.32}, "in r²SCAN": {"parts": [{"part": "Al vacancy", "site's depth under the top": 0.0}, {"part": "Al on Cu's site", "site's depth under the top": 0.8}, {"part": "Cu on Al's site", "site's depth under the top": 0.0}], "the parts' distances from each other, from an antisite's lattice site": [2.41, 4.07, 2.41]}}], "hops, with energies likewise": [{"hop": 1, "from form": 6, "to form": 5, "moves": ["Al goes 1.67 Å, from off the sites to Al's site"], "saddle, eV": {"r²SCAN": 0.51, "PBEsol": 0.52, "RPBE": 0.33}}, {"hop": 2, "from form": 7, "to form": 5, "moves": ["Cu goes 2.43 Å, from off the sites to Cu's site"], "saddle, eV": {"r²SCAN": 0.8, "PBEsol": 0.81, "RPBE": 0.54}, "r²SCAN Vineyard prefactor from form 1, THz": 12.0}, {"hop": 3, "from form": 8, "to form": 4, "moves": ["Cu goes 2.36 Å, from Cu's site to Al's site"], "saddle, eV": {"PBEsol": 0.84, "RPBE": 0.57}, "r²SCAN Vineyard prefactor from form 1, THz": 66.0}, {"hop": 4, "from form": 8, "to form": 7, "moves": ["Al goes 2.2 Å, from Cu's site to Al's site"], "saddle, eV": {"r²SCAN": 0.9, "PBEsol": 0.86, "RPBE": 0.63}, "r²SCAN Vineyard prefactor from form 1, THz": 46.0}, {"hop": 5, "from form": 5, "to form": 6, "moves": ["Al goes 4.19 Å, from Al's site to Al's site", "Al goes 1.01 Å, from Al's site to off the sites"], "saddle, eV": {"r²SCAN": 1.9, "PBEsol": 1.88, "RPBE": 1.53}, "r²SCAN Vineyard prefactor from form 1, THz": 200.0}], "directions": {"along [0-10]": {"the hops in one period of r²SCAN's route, each in some orientation and sense": [4, 2, 2, 4, 3, 3], "limiting hop": {"r²SCAN": 4, "PBEsol": 4, "RPBE": 4}, "migration barrier, eV": {"r²SCAN": 0.9, "PBEsol": 0.86, "RPBE": 0.63, "spread": "0.27 eV, or 34% of their mean size"}, "form 1 isn't on this route, whose barrier from its own lowest form is, in eV": {"r²SCAN": 0.79, "PBEsol": 0.79, "RPBE": 0.61}, "each method's limiting saddle over the plain Al vacancy on (100), eV": {"r²SCAN": 0.59, "PBEsol": 0.48, "RPBE": 0.43}, "activation energy, with its formation, eV": {"r²SCAN": 1.73, "PBEsol": 1.63, "RPBE": 1.33, "spread": "0.40 eV, or 25% of their mean size"}, "rates": {"r²SCAN unstable mode, i THz": 3.5, "r²SCAN Vineyard prefactor from form 1, in the fixed cell, THz": 46.0, "prefactor in a method with another limiting hop or lowest form, from r²SCAN's vibrations of those, as used, THz": {"RPBE": 27.0}, "log10 of the passages over one such saddle each way, per second, over the number of defects in the lowest form": {"100 °C": {"r²SCAN": 1.5, "PBEsol": 2.1, "RPBE": 5.0, "spread": 3.5}, "300 °C": {"r²SCAN": 5.8, "PBEsol": 6.1, "RPBE": 7.9, "spread": 2.1}, "400 °C": {"r²SCAN": 6.9, "PBEsol": 7.3, "RPBE": 8.7, "spread": 1.8}}}, "log10 of the defect's own diffusion coefficient at 300 °C, in cm²/s": {"r²SCAN": -10.3, "PBEsol": -10.3, "RPBE": -8.3}, "log10 of δD, in cm³/s": {"100 °C": {"r²SCAN": -32.4, "PBEsol": -31.3, "RPBE": -27.0, "spread": 5.4}, "300 °C": {"r²SCAN": -24.4, "PBEsol": -23.7, "RPBE": -20.9, "spread": 3.5}, "400 °C": {"r²SCAN": -22.2, "PBEsol": -21.6, "RPBE": -19.2, "spread": 3.0}}, "limiting saddle, in r²SCAN": {"moving atoms": [{"element": "Al", "off the straight line": 0.12, "neighbours": {"Cu": "1 at 2.38, 1 at 2.85, 1 at 2.95, 1 at 3.11", "Al": "1 at 2.58, 1 at 2.81, 1 at 3.19"}, "Bader charge": 0.59}], "structure": {"elements, in order": "Al12Cu16Al23Cu24", "positions": [[10.164, -1.3276, 7.5025], [8.1312, -4.2325, 7.8293], [8.1312, -6.8514, 9.0332], [14.2296, -1.3276, 7.5025], [4.0656, 2.6218, 7.8293], [4.0656, 0.0029, 9.0332], [2.0328, -1.3276, 7.5025], [8.1312, 2.6218, 7.8293], [8.1312, 0.0029, 9.0332], [6.0984, -1.3276, 7.5025], [12.1968, 2.6218, 7.8293], [12.1968, 0.0029, 9.0332], [10.164, -3.5441, 6.5], [8.1312, -6.7288, 6.6546], [2.0328, 1.1224, 7.9648], [10.164, -3.4243, 9.0332], [6.0984, 3.3102, 6.5], [4.0656, 0.1255, 6.6546], [6.0984, 1.1224, 7.9648], [6.0984, 3.43, 9.0332], [10.164, 3.3102, 6.5], [8.1312, 0.1255, 6.6546], [10.164, 1.1224, 7.9648], [10.164, 3.43, 9.0332], [6.0984, -3.5441, 6.5], [12.1968, 0.1255, 6.6546], [14.2296, 1.1224, 7.9648], [6.0984, -3.4243, 9.0332], [8.139, -2.5996, 10.2528], [2.0217, 1.3502, 10.5496], [8.2036, -4.6542, 12.3575], [10.2071, -0.8292, 12.7294], [10.1891, -3.1678, 14.1894], [12.2057, -2.5957, 10.2656], [6.0789, 1.3304, 10.5463], [4.0206, 2.1159, 12.3396], [14.1933, -0.9779, 12.5348], [6.0835, 3.7206, 14.2134], [6.0947, 1.067, 14.7231], [8.1225, 4.2732, 10.2922], [10.17, 1.3562, 10.5435], [8.1356, 2.1527, 12.2945], [2.0042, -0.8035, 12.7426], [10.1791, 3.7469, 14.2048], [10.2487, 1.0629, 14.7058], [4.0609, -2.5907, 10.2589], [14.2601, 1.3578, 10.5753], [12.2066, 2.1654, 12.3251], [6.0917, -0.8337, 12.7293], [6.0883, -3.2756, 14.126], [15.2161, 0.5572, 14.337], [10.1711, -1.1046, 10.0759], [8.1375, -0.1566, 11.4027], [10.174, -3.2526, 11.6225], [8.1349, -2.2686, 13.0067], [9.9634, -5.6614, 14.2401], [8.1335, -4.2095, 14.805], [14.2303, -1.0915, 10.0218], [12.1814, -0.1183, 11.3935], [6.084, 3.522, 11.6351], [12.1844, -2.3314, 13.0096], [4.0256, 0.0814, 13.8769], [4.0446, 2.402, 14.7417], [2.0179, -1.1026, 10.0914], [8.1116, 6.7577, 11.4746], [10.1714, 3.5854, 11.6372], [8.132, 4.5601, 13.0139], [8.1728, 0.115, 13.8679], [8.1532, 2.4559, 14.7075], [6.1038, -1.112, 10.0679], [4.0683, -0.1703, 11.3919], [6.1143, -3.251, 11.6121], [4.0699, -2.3049, 12.9962], [12.4322, 0.136, 13.8737], [12.2073, 2.4515, 14.7407]]}}}, "across [0-10]": {"the hops in one period of r²SCAN's route, each in some orientation and sense": [5, 1], "limiting hop": {"r²SCAN": 5, "PBEsol": 5, "RPBE": 5}, "migration barrier, eV": {"r²SCAN": 1.9, "PBEsol": 1.88, "RPBE": 1.53, "spread": "0.37 eV, or 21% of their mean size"}, "form 1 isn't on this route, whose barrier from its own lowest form is, in eV": {"r²SCAN": 1.58, "PBEsol": 1.51, "RPBE": 1.37}, "each method's limiting saddle over the plain Al vacancy on (100), eV": {"r²SCAN": 1.58, "PBEsol": 1.5, "RPBE": 1.33}, "activation energy, with its formation, eV": {"r²SCAN": 2.73, "PBEsol": 2.65, "RPBE": 2.23, "spread": "0.50 eV, or 20% of their mean size"}, "rates": {"r²SCAN unstable mode, i THz": 3.2, "r²SCAN Vineyard prefactor from form 1, in the fixed cell, THz": 200.0, "prefactor in a method with another limiting hop or lowest form, from r²SCAN's vibrations of those, as used, THz": {"RPBE": 120.0}, "log10 of the passages over one such saddle each way, per second, over the number of defects in the lowest form": {"100 °C": {"r²SCAN": -11.3, "PBEsol": -11.1, "RPBE": -6.6, "spread": 4.7}, "300 °C": {"r²SCAN": -2.4, "PBEsol": -2.2, "RPBE": 0.6, "spread": 3.0}, "400 °C": {"r²SCAN": 0.1, "PBEsol": 0.2, "RPBE": 2.6, "spread": 2.5}}}, "log10 of the defect's own diffusion coefficient at 300 °C, in cm²/s": {"r²SCAN": -17.4, "PBEsol": -17.4, "RPBE": -14.5}, "log10 of δD, in cm³/s": {"100 °C": {"r²SCAN": -44.4, "PBEsol": -43.4, "RPBE": -37.7, "spread": 6.7}, "300 °C": {"r²SCAN": -31.5, "PBEsol": -30.9, "RPBE": -27.2, "spread": 4.3}, "400 °C": {"r²SCAN": -28.0, "PBEsol": -27.4, "RPBE": -24.2, "spread": 3.8}}, "limiting saddle, in r²SCAN": {"moving atoms": [{"element": "Al", "off the straight line": 0.58, "neighbours": {"Cu": "2 at 2.45, 2 at 3.11", "Al": "1 at 2.59"}, "Bader charge": 0.75}, {"element": "Al", "off the straight line": 0.04, "neighbours": {"Cu": "2 at 2.40, 2 at 2.54, 1 at 2.83", "Al": "2 at 2.78, 1 at 2.85"}, "Bader charge": 1.28}], "structure": {"elements, in order": "Al12Cu16Al23Cu24", "positions": [[10.164, -1.3276, 7.5025], [8.1312, -4.2325, 7.8293], [8.1312, -6.8514, 9.0332], [14.2296, -1.3276, 7.5025], [4.0656, 2.6218, 7.8293], [4.0656, 0.0029, 9.0332], [2.0328, -1.3276, 7.5025], [8.1312, 2.6218, 7.8293], [8.1312, 0.0029, 9.0332], [6.0984, -1.3276, 7.5025], [12.1968, 2.6218, 7.8293], [12.1968, 0.0029, 9.0332], [10.164, -3.5441, 6.5], [8.1312, -6.7288, 6.6546], [2.0328, 1.1224, 7.9648], [10.164, -3.4243, 9.0332], [6.0984, 3.3102, 6.5], [4.0656, 0.1255, 6.6546], [6.0984, 1.1224, 7.9648], [6.0984, 3.43, 9.0332], [10.164, 3.3102, 6.5], [8.1312, 0.1255, 6.6546], [10.164, 1.1224, 7.9648], [10.164, 3.43, 9.0332], [6.0984, -3.5441, 6.5], [12.1968, 0.1255, 6.6546], [14.2296, 1.1224, 7.9648], [6.0984, -3.4243, 9.0332], [8.1332, -2.5989, 10.2459], [2.0328, 1.3573, 10.5457], [8.1559, -4.7052, 12.3548], [10.164, -0.8598, 12.7284], [10.164, -3.3305, 14.1318], [12.1948, -2.5989, 10.2459], [6.08, 1.3545, 10.5281], [4.0409, 2.1492, 12.3547], [14.2317, -0.8487, 12.7172], [6.034, 3.7584, 14.2305], [6.0574, 1.0425, 14.7237], [8.1569, 4.2476, 10.3307], [10.164, 1.3447, 10.5675], [8.0274, 2.1671, 12.2817], [2.0328, -0.9253, 12.4529], [10.1641, 5.9391, 15.0449], [10.164, 1.6935, 13.9938], [4.0399, -2.6067, 10.3307], [14.248, 1.3545, 10.5281], [12.3007, 2.1671, 12.2818], [6.0963, -0.8487, 12.7171], [6.1629, -3.0959, 14.2304], [14.2706, 1.0425, 14.7237], [10.164, -1.1017, 10.088], [8.1234, -0.1541, 11.3924], [10.164, -3.2625, 11.6047], [8.1511, -2.2964, 13.0118], [8.2147, -6.8136, 13.9018], [8.157, -4.4703, 14.7638], [14.2438, -1.1207, 10.0875], [12.2046, -0.1541, 11.3924], [6.0595, 3.5821, 11.6454], [12.1769, -2.2964, 13.0121], [3.9822, 0.0408, 13.9019], [4.0399, 2.3841, 14.7638], [2.0328, -1.1016, 9.9959], [8.1035, 6.7417, 11.4035], [10.164, 3.469, 11.7874], [8.1741, 4.5305, 13.1106], [8.1506, 0.153, 13.8493], [8.017, 2.504, 14.7084], [6.0842, -1.1207, 10.0875], [4.0933, -0.1125, 11.4035], [6.1374, -3.2722, 11.6454], [4.0228, -2.3238, 13.1107], [12.1775, 0.1532, 13.8493], [12.311, 2.5041, 14.7084]]}}}}, "for reference, copper's vacancy on (111), calculated alike": {"migration barrier, eV": {"r²SCAN": 0.74, "PBEsol": 0.75, "RPBE": 0.63}, "activation energy, with its formation, eV": {"r²SCAN": 1.61, "PBEsol": 1.68, "RPBE": 1.35}}, "doubts": ["In r²SCAN the Cu vacancy on (100) forms for under 0.15 eV, so in equilibrium this face wouldn't stay as it was cut."], "run_times": ["r²SCAN relaxation of the crystal, and its stresses in each functional, in the DFT code (10 atoms): 344 s on 16 vCPUs (AMD EPYC).", "r²SCAN relaxation of the clean face in the DFT code (19 atoms): 13 s on 16 vCPUs (AMD EPYC).", "r²SCAN relaxation (76 atoms): 75 s on 16 vCPUs (Intel Xeon Platinum 8259CL).", "r²SCAN single point, with a search for lower electronic states, in the DFT code, 4 runs (75 to 76 atoms): 272 to 744 s each on 16 vCPUs (AMD EPYC, Intel Xeon, Intel Xeon 6975P-C).", "PBEsol single point, with a search for lower electronic states, in the DFT code, 5 runs (75 to 76 atoms): 94 to 263 s each on 16 vCPUs (AMD EPYC, Intel Xeon).", "RPBE single point, with a search for lower electronic states, in the DFT code, 3 runs (75 to 76 atoms): 97 to 157 s each on 16 vCPUs (AMD EPYC, Intel Xeon).", "r²SCAN vibrations in the DFT code (76 atoms): 2,433 s on 16 vCPUs (Intel Xeon).", "search for forms and paths on a learned potential, 2 runs (75 atoms): 1,135 to 1,347 s each on 16 vCPUs (AMD EPYC).", "r²SCAN single points on proposed structures in the DFT code, 5 runs (75 atoms): 247 to 512 s each on 16 vCPUs (AMD EPYC 9755, Intel Xeon, Intel Xeon 6975P-C).", "r²SCAN relaxation, 9 runs (75 atoms): 9 to 18 s each on one H100.", "r²SCAN climbing-image elastic band in the DFT code, 5 runs (75 atoms): 502 to 1,093 s each on 16 vCPUs (AMD EPYC 9755, Intel Xeon).", "r²SCAN climbing-image elastic band in the DFT code (75 atoms): 33 s on one H100.", "r²SCAN single point, with a search for lower electronic states, in the DFT code, 10 runs (75 atoms): 20 to 37 s each on one H100.", "PBEsol single point, with a search for lower electronic states, in the DFT code, 9 runs (75 atoms): 14 to 31 s each on one H100.", "RPBE single point, with a search for lower electronic states, in the DFT code, 11 runs (75 atoms): 14 to 33 s each on one H100.", "r²SCAN vibrations, for some of the atoms, in the DFT code, 8 runs (75 atoms): 104 to 172 s each on one H100.", "r²SCAN single points on proposed structures in the DFT code (75 atoms): 17 s on one H100."]}